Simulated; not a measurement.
{"formula": "Li5PaS5", "space_group": "C2/m", "property": "refractive index and optical absorption", "method": {"name": "r²SCAN by independent particles, moved to HSE06's gap, without excitons, local fields, phonons or spin–orbit coupling", "program": "dft", "known_error": "In our tests on 54 crystals with direct gaps over 1.2 eV, it missed the refractive index measured below the gap by 3% on average, while Abbe numbers were about a quarter too high, and absorption near the edge was often only half the measured."}, "notes": ["If p, d or f levels of Pa form a band edge, spin–orbit coupling mixes them, which can brighten a weak or forbidden transition, though not one that parity forbids. r²SCAN misplaces the f levels of Pa, so the transitions from or to them are unreliable.", "The onsets share the error of HSE06's gap. In our three tests on gaps that end in an empty f level, HSE06 without spin–orbit coupling lay 0 to 1.1 eV above the measured optical gap.", "Coordinates of k are in the reciprocal axes of the conventional cell.", "The remaining notes are on the crystal's structure and ground state.", "Few compounds of Pa have been made, so a missing competing phase is likelier than usual.", "The gap in r²SCAN is typically 20 to 30% too narrow, by our tests.", "With spin–orbit coupling a gap in r²SCAN is usually too narrow, so it needn't be nearer the real one than the gap without."], "caution": "Some of these results are doubtful; see the notes after them.", "structure": {"cell": {"a": 12.16, "b": 5.299, "c": 7.405, "beta": 110.03}, "sites": [["Li", "2a", 0, 0, 0], ["Li", "4i", 0.3034, 0, 0.1745], ["Li", "4i", 0.3094, 0, 0.6341], ["Pa", "2c", 0, 0, 0.5], ["S", "2d", 0, 0.5, 0.5], ["S", "4i", 0.1512, 0, 0.3187], ["S", "4i", 0.1695, 0, 0.8292]], "relaxed_in": "r²SCAN", "starting_structure": "a calculated one from the Open Quantum Materials Database"}, "values": {"refractive_index_at_long_wavelengths": 2.22, "electronic_permittivity": 4.92, "refractive_index_at_589_nm": 2.37, "refractive_index_at_589_nm_by_polarisation": {"at 29° from a": 2.34, "at 49° from c": 2.37, "along b": 2.39}, "birefringence_at_long_wavelengths": 0.027, "birefringence_at_589_nm": 0.05, "abbe_number": 9.2, "onset_of_direct_absorption_at_1_per_μm_eV": 3.04, "onset_above_band_gap_eV": 0.02, "onset_of_direct_absorption_at_10_per_μm_eV": 3.13, "direct_absorption_at_589_nm_per_μm": 0, "efficiency_of_an_ideal_solar_cell_0.5_μm_thick_by_direct_absorption_percent": 4.1}, "ground_state": {"method": "r²SCAN", "program": "dft", "energy_above_hull_meV_per_atom": 33, "magnetic_order": "none"}, "notes_on_the_results": {"notes": ["Every transition is moved up by 0.90 eV, which makes the least direct gap 3.03 eV, as in HSE06. That is also its band gap, to within 0.02 eV.", "The transition across r²SCAN's least direct gap, at a point near k = (0.33, 0.5, −0.17), is weak: its Kane energy 2|p|²/m is 0.13 eV, as a mean over polarisations. That is summed over the 2 transitions within about 0.03 eV of the lowest. No transition at that point up to 3.0 eV higher has a mean Kane energy of 1 eV. But absorption is strong just above that gap, so the transition across the least direct gap doesn't describe the edge.", "The polarisations' onsets lie close together: their spread, from where one reaches 1 per μm to where all do, is 0.08 eV.", "Up to 10 eV, the mean ε₂, smoothed by 0.1 eV, has peaks of 4.1 at 3.6 eV, 6.2 at 5.9 eV and 6.4 at 9.3 eV.", "Sunlight (AM1.5G) offers 1.8 mA/cm² above the band gap of 3.02 eV, of which a film 500 nm thick on a mirror, with no reflection at its front, absorbs 1.7. With only the radiative loss of a perfect absorber with that gap, a film's efficiency would be 4.1%.", "Spin–orbit coupling, which is left out, narrows the least direct gap by 0.20 eV, and may move the onsets by as much."]}, "run_times": {"this_property": ["HSE06 single point with band energies (11 atoms, 36 k-points, bands at 7 k-points): 52 s on 16 vCPUs (Intel Xeon).", "r²SCAN single point with independent-particle optics (11 atoms, 72 k-points, 36-point k-mesh for the optics, 85 bands, k·p interpolation between the k-points): 77 s on 4 vCPUs (Intel Xeon).", "r²SCAN single point with independent-particle optics (11 atoms, 72 k-points, 1 k-point for the optics, 31 empty bands): 27 s on 4 vCPUs (Intel Xeon).", "Together these used 21 vCPU-minutes."]}}